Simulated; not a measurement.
{"formula": "CuPdRhSe4", "space_group": "Imma", "property": "relaxed structure and formation energy", "method": {"name": "r²SCAN", "program": "dft", "known_error": "On compounds other than oxides and halides in our tests, it missed measured formation enthalpies by 0.06 eV per atom and volumes by 1.6% on average. Its competing phases and elements may have used any of our builds. Put on one zero, their energies agreed within 0.13 meV per atom in nine of ten, but about one magnetic run in fifty ended in another state."}, "notes": ["A learned potential took the relaxation's first steps, and DFT finished it. No distortion of lower symmetry was looked for, except any that an order of spins or orbitals brings, so the crystal may be unstable against one.", "The hull is built from a list of measured and predicted phases of these elements, in the same method. Most of those were relaxed by a learned potential and then loosely by DFT, which in a few left the potential's cell as it was.", "In our tests the cohesive energies of 22 transition metals missed by 0.4 eV per atom on average, and a compound carries its elements' errors in proportion.", "The states at the Fermi level are averaged over about 0.1 eV.", "A label such as Se1 counts that element's sites, in the structure's order.", "Our list of phases has no other structure of this formula, so none was compared."], "structure": {"cell": {"a": 7.329, "b": 7.381, "c": 10.355}, "sites": [["Cu", "4e", 0, 0.25, 0.6277], ["Pd", "4a", 0, 0, 0], ["Rh", "4c", 0.25, 0.25, 0.25], ["Se", "8h", 0, 0.022, 0.2433], ["Se", "8i", 0.2341, 0.25, 0.0103]], "relaxed_in": "r²SCAN", "before_relaxation": {"source": "a calculated one from the Alexandria database", "space_group": "Imma", "cell": {"a": 7.414, "b": 7.455, "c": 10.447}, "sites": [["Cu", "4e", 0, 0.25, 0.6267], ["Pd", "4a", 0, 0, 0], ["Rh", "4c", 0.25, 0.25, 0.25], ["Se", "8h", 0, 0.0237, 0.2432], ["Se", "8i", 0.2333, 0.25, 0.0107]]}}, "values": {"formation_energy_eV_per_atom": -0.409, "energy_above_hull_meV_per_atom": 0, "cohesive_energy_eV_per_atom": 3.77, "band_gap_eV": 0.0, "states_at_fermi_level_per_eV_per_atom": 0.32, "unenhanced_sommerfeld_coefficient_mJ_per_K2_per_mol_of_atoms": 0.74, "density_g_per_cm3": 6.98, "volume_Å3_per_atom": 20.01, "magnetic_order": "none", "dimensions_of_bonding": 3, "is_polar": false, "nearest_neighbours_Å": {"Cu–Se": 2.41, "Rh–Se": 2.48, "Pd–Se": 2.52}, "neighbours": {"Cu": "4 Se (2 at 2.41 and 2 at 2.42 Å) [CuSe₄ tetrahedron]", "Pd": "6 Se at 2.52 Å [PdSe₆ octahedron, angles 85 to 95°]", "Rh": "6 Se (2 at 2.48 and 4 at 2.49 Å) [RhSe₆ octahedron, angles 85 to 95°]", "Se1": "1 Cu at 2.41 Å, 2 Rh at 2.49 Å and 1 Pd at 2.52 Å", "Se2": "1 Cu at 2.42 Å, 1 Rh at 2.48 Å and 2 Pd at 2.52 Å"}, "shortest_distances_of_other_pairs_Å": {"Rh–Rh": 3.66, "Pd–Rh": 3.67, "Pd–Pd": 3.69}, "lowest_mixture_of_other_formulas": [{"formula": "CuRh2Se4", "space_group": "Fd-3m", "share_of_atoms": 0.5, "formation_energy_eV_per_atom": -0.483, "structure_is_from": "the Materials Project"}, {"formula": "PdSe2", "space_group": "Pbca", "share_of_atoms": 0.214, "formation_energy_eV_per_atom": -0.325, "structure_is_from": "the Materials Project"}, {"formula": "CuSe", "space_group": "P-3m1", "share_of_atoms": 0.143, "formation_energy_eV_per_atom": -0.203, "structure_is_from": "our own calculations"}, {"formula": "PdSe", "space_group": "P4_2/m", "share_of_atoms": 0.143, "formation_energy_eV_per_atom": -0.389, "structure_is_from": "the Materials Project"}], "energy_above_that_mixture_meV_per_atom": -13}, "notes_on_the_results": {"notes": ["Through its 4 Se, Cu shares corners with 6 Pd and 6 Rh. Through its 6 Se, Pd shares edges with 2 Pd and 4 Rh, and corners with 6 Cu. Through its 6 Se, Rh shares edges with 4 Pd and 2 Rh, and corners with 6 Cu.", "The formation energy is relative to fcc Cu, fcc Pd (ferromagnetic in r²SCAN, unlike the real metal; the moments lower that metal by about 10 meV per Pd atom), fcc Rh and trigonal Se.", "The relaxed crystal is itself among the listed phases, one from Alexandria.", "No lower state came from starting with parallel or opposed spins."]}, "run_times": {"relaxation_and_ground_state": ["The learned potential PET-MAD, first guess at the structure, which DFT may not use (14 atoms): 14 s on 4 vCPUs (AMD EPYC).", "r²SCAN single point, 3 runs (14 atoms): from 16 s (3×3×3 k-mesh, spin-polarised) to 22 s (5×5×5 k-mesh, light settings) on 4 vCPUs (AMD EPYC), summing to 59 s.", "r²SCAN single point, 9 runs: from 6 s (14 atoms, 5×5×5 k-mesh, spin-polarised, light settings) to 39 s (28 atoms, 64 k-points, spin-polarised, light settings) on 16 vCPUs (AMD EPYC), summing to 2.8 min.", "r²SCAN relaxation (14 atoms, 5×5×5 k-mesh, 4 steps): 7 s on 16 vCPUs (AMD EPYC).", "r²SCAN single point with band energies (14 atoms, 192 k-points, bands at 153 k-points): 25 s on 16 vCPUs (AMD EPYC).", "Together these used 58 vCPU-minutes."]}}